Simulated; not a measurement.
{"formula": "AgInS2", "space_group": "Pna2_1", "property": "point defect", "of": {"defect": "F on S's site", "site": ["S", "4a", 0.0892, 0.1285, 0.3786]}, "method": {"name": "r²SCAN supercell at one k-point, searched from several starting structures in PBEsol, corrected for its size, and set against HSE06's band edges", "program": "VASP 6.6.1, with our DFT code for the band edges and the permittivity, and pydefect 0.10.1 for the correction", "known_error": "Twenty donors' levels were 0.15 eV from measured ones on average, but the seven deeper than 0.1 eV were 0.4 off and the worst 1.4; formation energies were 0.5 eV off for Schottky and Frenkel pairs, nearly all in halides, and a like calculation of neutral oxygen vacancies was 0.8 eV off."}, "notes": ["The remaining notes are on the crystal's structure and ground state.", "r²SCAN puts Cu's and Ag's filled d levels too high, so such a compound's gap is typically 0.6 to 1.1 eV too narrow, and can close."], "caution": "Some of these results are doubtful; see the notes after them.", "structure": {"cell": {"a": 7.049, "b": 8.297, "c": 6.744}, "sites": [["Ag", "4a", 0.0883, 0.124, 0], ["In", "4a", 0.0771, 0.6258, -0.0046], ["S", "4a", 0.0719, 0.6217, 0.3637], ["S", "4a", 0.0892, 0.1285, 0.3786]], "relaxed_in": "r²SCAN", "starting_structure": "a measured one from the Crystallography Open Database"}, "values": {"host_band_gap_eV": 1.6, "stable_charges": [1, -1], "further_charges_may_be_stable": true, "transition_levels": [{"charges": "+1/-1", "above_valence_band_eV": 1.52, "below_conduction_band_eV": 0.08}], "formation_energy_with_fermi_level_at_valence_band_top_eV": {"+1": -0.06, "-1": 2.98}, "formation_energy_with_fermi_level_in_mid_gap_eV": 0.74, "growth_for_these_energies": {"favours_the_defect": "most", "chemical_potentials_from_elements_at_0_K_eV": {"F": -3.42, "S": -0.68}, "in_equilibrium_with": ["elemental Ag", "solid AgIn₅S₈ from the Materials Project", "solid InF₃ from the Materials Project"]}}, "ground_state": {"method": "r²SCAN", "program": "our DFT code", "energy_above_hull_meV_per_atom": 0, "magnetic_order": "none"}, "notes_on_the_results": {"notes": ["Charges from +1 to −1 were calculated, in a supercell of 48 atoms whose images lie 9.8 Å apart. There, at one mean-value k-point, away from Γ, VASP relaxed ten defect structures with PBEsol, and then, with r²SCAN, the best at each charge that the defect held. A relaxation stops, often at its first step in the second functional, once it is predicted to gain under 4 meV more in the first or 8 meV in the second, and that gain is counted. One that runs out of steps may have up to 50 meV left. The size correction (after Kumagai and Oba) uses a static permittivity of 9.1 to 9.7 by axis. Of two sites it is on the one that is lowest at a charge of +1, by 0.05 eV in PBEsol. Its other charges were started only there, and on another site its levels may differ.", "Aligned by the mean electrostatic potential, HSE06's valence-band top lies 0.47 eV below r²SCAN's, and its conduction-band bottom 0.18 eV above r²SCAN's, whose gap is 0.96 eV with the supercell's settings. Unless it is said below, a deep level stays put while those edges move, so its depth changes by that edge's shift.", "The level (+1/−1) takes more than one electron at once, but there the charge 0 lies 0.06 eV higher by a hydrogen-like estimate, so near that a negative U isn't shown.", "At a charge of +1, it has 2 In at 2.16 Å, where S had 2 In at 2.48 Å and 2 Ag at 2.56 Å (of which 2 Ag are now 3.59 to 3.85 Å away), and lies 0.8 Å off the site. At a charge of −1, it has 1 In at 2.15 Å and 2 Ag at 2.45 to 2.55 Å, where S had 2 In at 2.48 Å and 2 Ag at 2.56 Å (of which 1 In is now 3.18 Å away), and lies 1.1 Å off the site.", "F₂ is taken as no richer than at 1000 K and 1 bar, and all else is at 0 K. With the Fermi level less than 0.06 eV above the valence-band top its energy is below zero, so it would form until it had pushed the Fermi level back.", "The level (+1/−1) lies so near the conduction-band bottom that the charge −1 may not be stable. Only the nearest neighbours are listed, so longer bonds may be left out.", "Another form of this crystal is 1 meV per atom lower, so this one may be unstable to a distortion that this supercell can't hold."]}, "run_times": {"this_property": ["Our DFT code, r²SCAN single point (16 atoms, 36 k-points): 14 s on 4 vCPUs (AMD EPYC).", "Our DFT code, HSE06 single point (16 atoms, 54 k-points): 3.7 min on 16 vCPUs (AMD EPYC).", "Our DFT code, r²SCAN single point with band energies (16 atoms, 54 k-points, bands at 4 k-points): 22 s on 4 vCPUs (AMD EPYC).", "Our DFT code, r²SCAN DFPT Γ-point phonons, permittivity and Born charges with their ground state (16 atoms, 72 k-points, 294-point k-mesh for the density and further k-points of its own for the field's response): 3.9 min on 16 vCPUs (AMD EPYC).", "pydefect, finite-size charge corrections, 12 runs: 2 to 3 s each on 4 vCPUs (AMD EPYC), summing to 27 s.", "Its runs, timed or not, include those on the perfect crystal, and any on an element, but not those behind its hull of competing phases."]}}